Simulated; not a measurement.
{"formula": "Ag6SiF12", "space_group": "R-3", "property": "band gap", "method": {"name": "HSE06, without phonons or spin–orbit coupling", "program": "dft", "known_error": "In our tests HSE06 and r²SCAN disagreed on which magnets are half-metals, as on Co₂MnSi and Co₂FeSi, and we have no test of one spin's gap against measurement."}, "notes": ["HSE06 exaggerates a metal's splitting of the spins, and can make a half-metal of one that really has no such gap, or no moments.", "The calculation keeps the crystal's symmetry, so it could miss a gap that needs orbitals or charges to order, or atoms to pair.", "The remaining notes are on the crystal's structure and ground state.", "Without a U, r²SCAN can turn an insulating oxide or halide with moments into a metal.", "r²SCAN can give a metal moments that are too large, or that the real one lacks, and can choose the wrong order."], "caution": "The crystal's structure or ground state is in some doubt; see the notes after the results.", "structure": {"cell": {"a": 9.944, "c": 9.574}, "sites": [["Ag", "18f", 0.044, 0.2471, 0.6547], ["Si", "3a", 0, 0, 0], ["F", "18f", 0.0241, 0.2343, 0.3992], ["F", "18f", 0.0597, 0.1605, 0.8986]], "relaxed_in": "r²SCAN", "starting_structure": "a calculated one from the Open Quantum Materials Database"}, "values": {"band_gap_eV": 0.0, "gap_of_one_spin_eV": 3.81, "sizes_of_the_largest_moments_within_atomic_spheres_μB": {"Ag": 0.22}}, "ground_state": {"method": "r²SCAN", "program": "dft", "energy_above_hull_meV_per_atom": 9, "band_gap_eV": 0.0, "magnetic_order": "ferromagnetic", "kind_of_order_is_decided_in_this_method": false}, "notes_on_the_results": {"notes": ["It is a half-metal in HSE06: the majority spin has a gap of 3.81 eV, with the Fermi level about 1.0 eV above the gap's lower edge.", "In r²SCAN it is a half-metal too.", "The remaining notes are on the crystal's structure and ground state.", "The magnetic order is undecided, since the lowest states are too close to rank with confidence.", "The ground state's Fermi level lies about 0.3 eV below a gap of about 1.7 eV, with 2 holes between them for every 19 atoms."]}, "run_times": {"this_property": ["HSE06 single point with band energies (19 atoms, 4×4×4 k-mesh, bands at 8 k-points, spin-polarised): 6.1 min on 16 vCPUs (AMD EPYC).", "PBEsol+U single point (19 atoms, 3×3×3 k-mesh, spin-polarised): 10 s on 4 vCPUs (AMD EPYC).", "HSE06 single point (19 atoms, 4×4×4 k-mesh, spin-polarised): 2.5 min on 16 vCPUs (AMD EPYC).", "Together these used 2.3 vCPU-hours."]}}